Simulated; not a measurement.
{"formula": "SiSe2", "space_group": "Ibam", "property": "relaxed structure and ground state", "method": {"name": "LAK", "program": "VASP 6.6.1", "in_general": "The crystal is relaxed with density functional theory in VASP, a plane-wave PAW code, using LAK, a meta-GGA functional, with spin. DFT starts from a learned potential's guess (PET-MAD or PET-OMat) where that lies near the starting structure, and from the starting structure too where the guess goes far. A few collinear magnetic orders are tried wherever a moment survives, and the relaxation keeps the starting symmetry unless such an order lowers it. All this is at 0 K, for perfectly ordered crystals, without zero-point energy, spin–orbit coupling, a Hubbard U or long-range dispersion forces. VASP gives the energies, forces and stresses, and our own optimiser moves the atoms and the cell, with the stress corrected for the finite cutoff."}, "values": {"volume_Å3_per_atom": 30.02, "density_g_per_cm3": 3.43, "formation_energy_eV_per_atom": -0.47, "band_gap_eV": 2.36, "least_direct_gap_eV": 2.56, "magnetic_order": "none"}, "structure": {"cell": {"a": 6.058, "b": 10.068, "c": 5.907}, "sites": [["Si", "4a", 0, 0, 0.25], ["Se", "8j", 0.2088, 0.1201, 0]], "relaxed_in": "LAK", "starting_structure": "a measured one from the Crystallography Open Database", "before_relaxation": {"space_group": "Ibam", "cell": {"a": 5.998, "b": 9.669, "c": 5.851}, "sites": [["Si", "4a", 0, 0, 0.25], ["Se", "8j", 0.2116, 0.1234, 0]]}}, "measured": ["Measured at an unlisted temperature: a = 5.998 Å, b = 9.669 Å and c = 5.851 Å (Peters and Krebs, Acta Crystallographica B 38, 1270, 1982; COD 2107125). The relaxed volume is 6.2% larger. In the measured cell, the relaxed fractional coordinates put every atom within 0.04 Å of its measured place."], "notes_on_the_results": {"notes": ["Relaxed SiSe₂: space group Ibam, 6 atoms in the primitive cell, 30.02 Å³ per atom, 3.43 g/cm³", "Neighbours: Si has 4 Se at 2.29 Å [SiSe₄ tetrahedron, angles 100 to 116°]. Se has 2 Si at 2.29 Å (80° apart). The shortest Si–Si distance is 2.95 Å.", "The strongest bonds, judged by their lengths, form chains, and the shortest contact between those is Se–Se at 3.98 Å.", "Formation energy: −0.470 eV per atom, from Si (space group Fd-3m) and trigonal Se (space group P3_121).", "Magnetism: no moments survive from a start with parallel spins.", "Band gap (LAK): 2.36 eV, indirect, from a point near k = (0.58, 0, 0) to the zone-boundary point k = (0, 1, 0). The least direct gap is 2.56 eV, at the zone-boundary point k = (0, 1, 0). Here k is in the reciprocal axes of the conventional cell."]}, "run_times": {"this_calculation": ["VASP, LAK single point (6 atoms, 3×3×3 k-mesh, spin-polarised, light settings): 65 s on 4 vCPUs (AMD EPYC).", "The learned potential PET-OMat, finite-difference Hessian to precondition DFT's relaxation, 2 runs (6 atoms): 7 to 8 s each on 4 vCPUs (AMD EPYC).", "VASP, LAK relaxation, 2 runs (6 atoms): 2.7 min (3×3×3 k-mesh, 5 steps) and 3.7 min (5×5×5 k-mesh, 3 steps) on 4 vCPUs (AMD EPYC).", "VASP, LAK single point with band energies (6 atoms, 72 k-points, bands at 88 k-points): 3.5 min on 4 vCPUs (AMD EPYC).", "Together these used 45 vCPU-minutes."]}}